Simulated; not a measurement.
{"formula": "MnAl0.5Ga0.5", "space_group": "P4/mmm", "property": "random alloy", "of": {"alloy": "MnAl1-xGax", "x": 0.5}, "method": {"name": "r²SCAN on a special quasirandom cell of 56 atoms, at 0 K and without the entropy of mixing", "program": "The DFT code, and icet 4.0 for the arrangement", "known_error": "We have no test on such alloys, and in our tests on eight alloys of two metals, the mixing energy missed the measured or fitted one by 17 meV per atom on average, and by 48 in Cu–Au."}, "notes": ["The cell's spins were started in the antiferromagnetic order that was found for MnGa. No other start was tried, so a lower state may exist, and a real alloy's spins may be disordered. The mixing energy is taken from each end member's own lowest state, which for MnAl is antiferromagnetic.", "In our tests on metals, r²SCAN made strong magnets' moments 14% too large on average, and gave moments to many that have no magnetic order, which can also shift a mixing energy.", "The distances are means over each shared site's 12 nearest atoms.", "The formation energy is relative to antiferromagnetic δ-Mn (lower in r²SCAN than its usual form), fcc Al and α-Ga."], "structure": {"cell": {"a": 2.778, "c": 3.627}, "sites": [["Mn", "1a", 0, 0, 0], [{"Al": 0.5, "Ga": 0.5}, "1d", 0.5, 0.5, 0.5]], "relaxed_in": "r²SCAN", "starting_structure": "one between the relaxed MnAl and MnGa, both begun in the structure of MnAl, which is a calculated one from the Materials Project"}, "values": {"mixing_energy_meV_per_atom": -1.7, "interaction_parameter_eV_per_shared_site": -0.014, "formation_energy_eV_per_atom": -0.282, "net_spin_moment_μB_per_atom": 0.0, "mean_sizes_of_spin_moments_in_atomic_spheres_μB": {"Mn": 3.3}, "density_g_per_cm3": 6.13, "volume_Å3_per_atom": 14.0, "volume_above_vegards_law_percent": 0.0, "mean_nearest_neighbour_distances_Å": {"Mn–Al": 2.68, "Mn–Ga": 2.67, "Al–Al": 2.77, "Al–Ga": 2.77, "Ga–Ga": 2.8}}, "ground_state": {"method": "r²SCAN", "program": "dft", "energy_above_hull_meV_per_atom": 0}, "notes_on_the_results": {"notes": ["The mixing energy takes the end members on the cell's own k-points, and would be −1.6 meV per atom with them on their usual meshes. In our tests on small cells of metals, the k-points left errors of up to 4 meV per atom in the mixing energy.", "The structure is the supercell's average, in MnAl's symmetry, and the atoms lie up to 0.04 Å from its sites. A learned potential took the relaxation's first steps, and DFT finished it.", "Another structure of this formula, one built by analogy with a form of Co₂GaAl, in space group Pmmm, lies 2 meV per atom below the crystal, which counts as a tie, and has nearly the same volume."]}, "run_times": {"this_property": ["r²SCAN single point, 12 runs: from 3 s (2 atoms, 2,592 k-points, light settings) to 16 s (8 atoms, 648 k-points, spin-polarised, light settings) on 4 vCPUs, summing to 87 s.", "r²SCAN relaxation, 6 runs (spin-polarised): from 5 s (4 atoms, 9×9×9 k-mesh, 4 steps) to 25 s (4 atoms, 800 k-points, 13 steps) on 4 vCPUs, summing to 86 s.", "r²SCAN single point (4 atoms, 1,600 k-points, spin-polarised, light settings): 16 s on 4 vCPUs (Intel Xeon Platinum 8175M).", "r²SCAN single point with band energies (4 atoms, 3,888 k-points, bands at 355 k-points, spin-polarised): 25 s on 4 vCPUs (Intel Xeon 6975P-C).", "The learned potential PET-OMat, first guess at the structure, which DFT may not use (2 atoms): 11 s on 4 vCPUs (Intel Xeon).", "r²SCAN single point, 15 runs: from 4 s (4 atoms, 1,352 k-points, spin-polarised, light settings) to 53 s (4 atoms, 2,100 k-points, spin-polarised) on 4 vCPUs (AMD EPYC), summing to 3.1 min.", "r²SCAN single point, 3 runs (spin-polarised): from 6 s (8 atoms, 700 k-points, light settings) to 4.2 min (56 atoms, 150 k-points) on 16 vCPUs (AMD EPYC), summing to 4.4 min.", "r²SCAN relaxation, 4 runs (spin-polarised): from 13 s (4 atoms, 726 k-points, 6 steps) to 18 s (2 atoms, 3,240 k-points, 5 steps) on 4 vCPUs (AMD EPYC), summing to 61 s.", "r²SCAN relaxation, 3 runs (spin-polarised): from 7 s (4 atoms, 3,888 k-points, 4 steps) to 2.6 min (56 atoms, 4×4×4 k-mesh, 4 steps) on 16 vCPUs (AMD EPYC), summing to 2.9 min.", "r²SCAN single point with band energies (4 atoms, 3,888 k-points, bands at 333 k-points, spin-polarised): 9 s on 16 vCPUs (AMD EPYC).", "The learned potential PET-OMat, relaxations of the shaken end members, with the choice of their supercell (56 atoms): 12 s on 4 vCPUs (Intel Xeon).", "icet and the learned potential PET-OMat, search for a special quasirandom structure, and its relaxation to start DFT from (56 atoms): 16 s on 4 vCPUs (Intel Xeon).", "Together these used 2.5 vCPU-hours.", "Its runs, timed or not, include those on its pure end members."]}}